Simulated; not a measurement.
{"formula": "TlCl", "space_group": "Pm-3m", "property": "relaxed structure and ground state", "method": {"name": "RPBE", "program": "dft", "in_general": "The crystal is relaxed with density functional theory in a plane-wave PAW code, using RPBE, a GGA functional, with spin. DFT starts from a learned potential's guess (PET-MAD or PET-OMat) where that lies near the starting structure, and from the starting structure too where the guess goes far. A few collinear magnetic orders are tried wherever a moment survives, and the relaxation keeps the starting symmetry unless such an order lowers it. All this is at 0 K, for perfectly ordered crystals, without zero-point energy, spin–orbit coupling, a Hubbard U or long-range dispersion forces.", "caveats": ["Spin–orbit coupling, which is left out, may narrow this gap. In our tests on 202 insulators with thallium, pooled over methods from PBE and r²SCAN to hybrids and G₀W₀, it took 0.15 eV off the gap in the median, and up to 1.0."]}, "values": {"volume_Å3_per_atom": 33.09, "density_g_per_cm3": 6.02, "formation_energy_eV_per_atom": -1.0, "band_gap_eV": 2.59, "least_direct_gap_eV": 2.59, "magnetic_order": "none"}, "structure": {"cell": {"a": 4.045}, "sites": [["Tl", "1a", 0, 0, 0], ["Cl", "1b", 0.5, 0.5, 0.5]], "relaxed_in": "RPBE", "starting_structure": "a measured one from the Crystallography Open Database", "before_relaxation": {"space_group": "Pm-3m", "cell": {"a": 3.834}, "sites": [["Tl", "1a", 0, 0, 0], ["Cl", "1b", 0.5, 0.5, 0.5]]}}, "measured": ["Measured at an unlisted temperature: a = 3.834 Å (Wyckoff, Crystal Structures, volume 1, 1963; COD 9008794). That cell is probably in the old kX units, and so may be 0.2% too short. The relaxed volume is 17.4% larger."], "notes_on_the_results": {"notes": ["Relaxed TlCl: space group Pm-3m, 2 atoms in the primitive cell, 33.09 Å³ per atom, 6.02 g/cm³", "Neighbours: Tl has 8 Cl at 3.50 Å [TlCl₈ cube]. Cl has 8 Tl at 3.50 Å.", "Formation energy: −1.000 eV per atom, from hcp Tl (space group P6_3/mmc) and Cl₂ molecules.", "Magnetism: no moments survive from a start with parallel spins.", "Band gap (RPBE): 2.59 eV, direct, at X. Spin–orbit coupling, which is left out, may narrow this gap. In our tests on 202 insulators with thallium, pooled over methods from PBE and r²SCAN to hybrids and G₀W₀, it took 0.15 eV off the gap in the median, and up to 1.0."]}, "run_times": {"this_calculation": ["The learned potential PET-MAD, first guess at the structure, which DFT may not use (2 atoms): 14 s on 4 vCPUs (AMD EPYC).", "RPBE single point (2 atoms, 256 k-points, spin-polarised): 2 s on 4 vCPUs (Intel Xeon).", "RPBE relaxation, 2 runs (2 atoms): 2 s (9×9×9 k-mesh, 2 steps) and 4 s (256 k-points, 8 steps) on 4 vCPUs (Intel Xeon).", "RPBE single point with band energies, 2 runs (2 atoms, 128 k-points): 1 s (bands at 49 k-points) and 1 s (bands at 10 k-points) on 4 vCPUs (Intel Xeon).", "Together these used 96 vCPU-seconds."]}}